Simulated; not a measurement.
{"molecule": "TiF3", "what": "The cross section and rate for the ionisation of titanium trifluoride by electrons, with its polarisability, in the gas", "formula": "F3Ti", "about": "Each species is calculated as one molecule in vacuum, in its lowest form found. Molecules are chosen to fill series, and some have never been made.", "series": ["The ions of MF3, in the gas", "The ions of TiF2X, in the gas", "The ions of TiX3, in the gas", "The ions of TiH₃₋ₙFₙ, in the gas", "The ions of TiMe₃₋ₙFₙ, in the gas", "The ions of TiFₙ, in the gas", "The ions of TiF₃₋ₙClₙ, in the gas", "The ions of TiF₃₋ₙ(NH2)ₙ, in the gas", "The ions of TiF₃₋ₙ(NMe2)ₙ, in the gas", "The ions of TiF₃₋ₙ(OH)ₙ, in the gas"], "method": {"structure": "The lowest form found of the neutral, a doublet, from starts that the learned potential OrbMol-v2 proposed. It was relaxed in ωB97X-D3(BJ), in PySCF.", "cross_section": "The binary-encounter-Bethe (BEB) model of Kim and Rudd (Phys. Rev. A 50, 3954), a formula with no fitted constant, on the binding and kinetic energies of Hartree–Fock orbitals from PySCF 2.15.1. Those are in def2-TZVP. The level with the largest share (98%) of the orbital that ωB97X-D3(BJ)'s ion lacks is moved to ωB97M-V's vertical ionisation energy, as is any that lies above that, and the others keep Hartree–Fock's energies, which are often too deep. The rates depend strongly on those levels, so they're rougher than the peak. It's the total over all the ions that a collision gives, but leaves out excitation followed by autoionisation. Orbitals of like energies are listed together. Atoms beyond Ne have that basis uncontracted, and SBKJC core potentials, after Huo and Kim (Chem. Phys. Lett. 319, 576). Ionisation from those cores is left out.", "on_G₀W₀'s_levels": "The same sum, on ωB97X-D3(BJ)'s orbitals in that basis, with their binding energies from PySCF's G₀W₀ (density-fitted, by analytic continuation), and with no level moved. Each estimates a band of the photoelectron spectrum, without spin–orbit coupling, though beyond about 20 eV a real band often breaks up into satellites. Levels that DFT puts deeper than 40 eV only keep DFT's energies, and are marked so. A level's make-up is Löwdin's, in the free atoms' orbitals. Each spin has levels of its own, which only roughly stand for the ion's multiplets.", "dipole_and_polarisability": "ωB97M-V without its VV10 term, in PySCF, with all electrons in x2c-TZVPPall and diffuse functions. The polarisability is the electronic part alone, from the dipole in small static fields."}, "checks_against_measurements": ["On 1 measured peak cross section of a transition metal's compound, BEB on Hartree–Fock's levels is off by 0.30 Å² (2.0%), but that is too few to judge. BEB on G₀W₀'s levels is off by 9.7%.", "The rates, and the cross sections away from the peak, aren't checked.", "On 23 measured first photoelectron bands of transition metals' compounds (mostly closed shells), G₀W₀ is off by a mean of 0.25 eV (2.6%) and at most 0.7 eV, which passes the limit of 5% that was set beforehand. Their deeper levels aren't checked.", "On 16 measured polarisabilities (of hydrides, halides, three metallocenes and OsO4), ωB97M-V is off by a mean of 0.31 Å³ (3.6%), which passes the limit of 6% that was set beforehand, as do its trends. It had no case like this one, so this counts as unchecked."], "doubts": ["Some of these results are doubtful; see the notes after them."], "vertical_ionisation_energy_eV": {"ωB97M-V": 9.87, "PBE0-D3(BJ)": 9.79, "r²SCAN-D4": 9.41, "B2GP-PLYP-D3(BJ)": 9.7, "CCSD(T)": 9.76}, "Hartree–Fock_orbitals_[binding_eV,kinetic_eV,electrons]": [[13.1, 99.4, 1, "moved to the ionisation energy"], [17.2, 82.5, 6], [17.4, 81.1, 6], [18.4, 83.0, 5], [18.9, 86.7, 1], [41.8, 107.4, 6], [50.7, 66.5, 1], [52.5, 65.1, 2], [54.0, 65.7, 3], [82.0, 37.2, 1], [83.9, 37.3, 1], [714.9, 1013.4, 6]], "BEB_cross_section_Å²": {"10 eV": 0.00383, "12 eV": 0.066, "15 eV": 0.157, "20 eV": 0.677, "30 eV": 2.4, "50 eV": 4.27, "70 eV": 5.16, "100 eV": 5.66, "200 eV": 5.36, "500 eV": 3.63, "1000 eV": 2.33}, "its_peak": {"eV": 122, "Å²": 5.73}, "BEB_rate_coefficient_for_Maxwellian_electrons_m³_per_s": {"kT = 2 eV": {"value": 3.4e-17, "with_the_methods'_highest_and_lowest_ionisation_energies": [3.4e-17, 4.3e-17]}, "kT = 3 eV": {"value": 3.3e-16, "with_the_methods'_highest_and_lowest_ionisation_energies": [3.3e-16, 3.8e-16]}, "kT = 5 eV": {"value": 3e-15, "with_the_methods'_highest_and_lowest_ionisation_energies": [3e-15, 3.2e-15]}, "kT = 10 eV": {"value": 2.3e-14, "with_the_methods'_highest_and_lowest_ionisation_energies": [2.3e-14, 2.3e-14]}}, "on_G₀W₀'s_levels": {"G₀W₀_levels_[binding_eV,kinetic_eV,electrons,make-up]": [[9.7, 92.3, 1, "74% Ti 3d"], [15.2, 84.9, 8, "99% F 2p"], [15.5, 81.2, 4, "90% F 2p"], [16.3, 84.9, 6, "84% F 2p"], [36.1, 109.2, 6, "90% F 2s"], [44.8, 65.8, 1, "100% Ti 3p", "DFT's"], [46.3, 64.7, 5, "95% Ti 3p", "DFT's"], [71.2, 36.8, 2, "98% Ti 3s", "DFT's"], [673.6, 1012.9, 6, "100% F 1s", "DFT's"]], "BEB_cross_section_Å²": {"10 eV": 0.00971, "12 eV": 0.0789, "15 eV": 0.178, "20 eV": 1.31, "30 eV": 3.32, "50 eV": 5.42, "70 eV": 6.39, "100 eV": 6.87, "200 eV": 6.34, "500 eV": 4.22, "1000 eV": 2.7}, "its_peak": {"eV": 114, "Å²": 6.9}, "BEB_rate_coefficient_for_Maxwellian_electrons_m³_per_s": {"kT = 2 eV": 5.1e-17, "kT = 3 eV": 5.3e-16, "kT = 5 eV": 4.7e-15, "kT = 10 eV": 3.2e-14}, "agreement": "Its first level, at 9.70 eV, is 2% below ωB97M-V's vertical ionisation energy. Its peak is 21% above that on Hartree–Fock's levels, and its rate at kT = 3 eV is 63% above theirs."}, "in_ωB97M-V": {"dipole_moment_D": 0.01, "mean_polarisability_Å³": 4.68}, "atoms_in_ωB97X-D3(BJ)_Å": "Ti 0.000 0.000 0.000; F -0.369 0.842 -1.522; F -1.244 -0.136 1.264; F 1.613 -0.705 0.253", "notes_on_the_results": {"doubts": ["CCSD(T) is unsure, since its triples move it by 0.66 eV for the vertical ionisation energy."]}, "run_times": ["ωB97X-D3(BJ) relaxations of a neutral species, with its vibrations, and its single points in four functionals and with spin–orbit coupling, and its ions at that structure, its Hartree–Fock orbitals and its dipole in small fields, in PySCF (4 atoms): 529 s on 4 vCPUs (AMD EPYC).", "ωB97X-D3(BJ) single points of a neutral and its cation, with the neutral's Hartree–Fock orbitals and G0W0 levels, in PySCF (4 atoms): 51 s on 4 vCPUs (Intel Xeon)."]}